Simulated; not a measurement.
{"formula": "Cu2CdSnTe3S", "space_group": "Cm", "property": "infrared spectrum", "method": {"name": "r²SCAN+rVV10, from the harmonic vibrations at Γ and the Born charges, with the response to a field in r²SCAN", "program": "dft", "known_error": "In our tests of r²SCAN on 200 measured infrared and Raman lines of 41 crystals, half of the frequencies were within 1.6% and nine in ten within 7%, soft ones worst, but no intensity was compared with a measurement."}, "notes": ["By symmetry, the optical modes are 12A′ + 9A″, seen in both Raman and infrared spectra.", "Only a few kinds of bond are examined in naming a mode's motion, so it may also stretch others.", "The lines are at their harmonic, transverse frequencies. Stability away from Γ wasn't calculated. Intensities are areas, averaged over directions and for a mole of the formula as it's written. A relative one has the largest as 100. Brackets give the direction of the field that is absorbed. Only the main shares of the kinetic energy are given.", "The remaining notes are on the crystal's structure and ground state.", "The ground state's two gaps alone don't show whether spin–orbit coupling has inverted the bands.", "r²SCAN+rVV10 puts Cu's and Ag's filled d levels too high, so such a compound's gap is typically 0.6 to 1.1 eV too narrow, and can close."], "caution": "Some of these results are doubtful; see the notes after them.", "values": {"infrared_active_lines": 21, "strongest_line_cm-1": null}, "structure": {"cell": {"a": 8.544, "b": 8.569, "c": 7.3, "beta": 125.2}, "sites": [["Cu", "4b", 0, 0.2241, 0], ["Cd", "2a", 0.4687, 0, 0.4588], ["Sn", "2a", 0.0053, 0, 0.4693], ["Te", "2a", 0.6062, 0, 0.1873], ["Te", "4b", 0.1336, 0.25, 0.763], ["S", "2a", 0.101, 0, 0.2046]], "relaxed_in": "r²SCAN+rVV10", "starting_structure": "a calculated one from the Open Quantum Materials Database"}, "ground_state": {"method": "r²SCAN+rVV10", "program": "dft", "energy_above_hull_meV_per_atom": 32, "magnetic_order": "none"}, "notes_on_the_results": {"notes": ["In r²SCAN+rVV10 the least direct gap is only 0.21 eV, under our limit of 0.3 eV, below which the response to a field may not be converged. So the spectrum's numbers are only as calculated, and none but the number of lines counts as a value.", "The second strongest line, at 264 cm⁻¹, is 89% as strong as the strongest, so a small error could make them change places.", "The Born charges, as means over directions and each element's atoms, are 0.90 for Cu, 2.41 for Cd, 2.81 for Sn, −1.52 for Te and −2.44 for S. A line's dipole needn't follow from the mean Born charges, since their principal values run from −2.31 to −0.74 for Te and from −3.41 to −1.68 for S.", "The highest longitudinal wave lies at 304 cm⁻¹.", "Spin–orbit coupling may invert the bands, and these values, which leave it out, could then be far off."]}, "run_times": {"this_property": ["r²SCAN+rVV10 finite-difference Γ-point phonons with their ground state (8 atoms, 180 k-points): 3.9 min on 16 vCPUs (AMD EPYC).", "r²SCAN DFPT permittivity and Born charges with their ground state (8 atoms, 180 k-points, 1,210-point k-mesh for the density and further k-points of its own for the field's response): 5.3 min on 16 vCPUs (AMD EPYC).", "Together these used 2.4 vCPU-hours."]}}